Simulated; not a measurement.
{"formula": "Zn4SeS3", "space_group": "P-43m", "property": "spin–orbit splittings at the band edges", "method": {"name": "r²SCAN with spin–orbit coupling", "program": "dft", "known_error": "In our tests on 11 semiconductors with no atom heavier than tellurium, r²SCAN's split-off energies were typically 5% under the measured ones (in Carrier and Wei, arXiv:cond-mat/0403409), while its gaps are usually too narrow, and its spin splittings have had only one test against measurement (Sakano et al., arXiv:1205.3005)."}, "notes": ["The bands, and so the gap, were made self-consistent with spin–orbit coupling, with no atom moved.", "The remaining notes are on the crystal's structure and ground state.", "The gap in r²SCAN is typically 20 to 30% too narrow, by our tests."], "structure": {"cell": {"a": 5.459}, "sites": [["Zn", "4e", 0.2563, 0.2563, 0.2563], ["Se", "1a", 0, 0, 0], ["S", "3c", 0, 0.5, 0.5]], "relaxed_in": "r²SCAN", "starting_structure": "an ordered model of a disordered alloy, made by putting other elements into a structure from the Materials Project or the Crystallography Open Database and relaxing it with the learned potential PET-OMat"}, "values": {"r²SCAN_gap_without_the_coupling_eV": 2.4, "r²SCAN_gap_with_the_coupling_eV": 2.35, "valence_top_at": "Γ", "conduction_bottom_at": "Γ", "valence_split_off_energy_eV": 0.15, "valence_spin_splitting_meV": 0, "conduction_spin_splitting_meV": 0, "conduction_spin_splitting_coefficient_α_eV_Å": "under 0.05"}, "ground_state": {"method": "r²SCAN", "program": "dft", "energy_above_hull_meV_per_atom": 8, "magnetic_order": "none"}, "notes_on_the_results": {"notes": ["Without the coupling, the valence edge at Γ is a threefold level. With it, the edge there is fourfold, counting spins, and a twofold level lies 152 meV lower, which is the split-off energy.", "Without the coupling, the conduction edge isn't a threefold level that lies clear of the other bands, so it gets no split-off energy.", "Spins at the valence edge: the band's two branches lie within 1 meV of each other. At Γ the level is fourfold, or nearly, so no one linear coefficient describes it.", "Spins at the conduction edge: the band's two branches lie within 1 meV of each other. Near Γ they have no splitting that is linear in k, or one with a coefficient under 0.05 eV Å."]}, "run_times": {"this_property": ["r²SCAN+SOC single point with band energies (8 atoms, 54 k-points, with a search for the band edges over many further k-points): 15 s on 16 vCPUs (AMD EPYC)."]}}